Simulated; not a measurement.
{"material": "amorphous Co₆₃Cr₂₀Zr₁₇", "nominal_atomic_percent": {"Co": 63.0, "Cr": 20.0, "Zr": 17.0}, "how_its_cells_were_made": "The learned potential PET-OMat-S 1.0 cooled 4 melts of about 100 atoms (starting temperature 1700 to 1900 K) at 13 to 15 K/ps, with its pressure corrected to DFT's, to 45% of their starting temperature, and then to 300 K in a few ps. VASP, in r²SCAN at one k-point, with collinear spin from a ferromagnetic start, then relaxed each glass's atoms and volume at 0 K. So fast a quench leaves more disorder than a real glass has, and the composition may really crystallise or unmix.", "cell": "Number 2 of 4. One cell's values scatter about the glass's.", "atoms_in_the_cell": {"Co": 64, "Cr": 20, "Zr": 17}, "structure": {"method": "A learned potential's quench, relaxed in r²SCAN by VASP.", "cubic_cell_side_angstrom": 10.992, "positions_angstrom": {"Co": [[4.76, 9.67, 0.2], [9.16, 8.0, 1.87], [4.19, 7.29, 1.02], [6.21, 4.22, 3.08], [1.2, 5.75, 2.81], [5.95, 3.1, 7.17], [7.62, 1.36, 6.99], [2.43, 4.14, 9.32], [0.18, 10.8, 9.37], [8.32, 3.67, 7.89], [8.98, 0.26, 4.89], [1.21, 1.98, 9.66], [10.3, 7.28, 10.67], [8.26, 1.57, 0.85], [8.47, 3.69, 10.56], [8.04, 10.54, 8.8], [4.18, 8.96, 5.12], [4.44, 4.95, 7.35], [2.19, 10.17, 3.24], [4.24, 5.03, 10.97], [5.95, 0.13, 1.99], [10.02, 2.23, 6.29], [5.1, 0.6, 6.15], [1.1, 6.76, 8.81], [8.9, 5.99, 8.91], [0.59, 0.47, 4.89], [1.11, 1.33, 2.58], [4.54, 2.95, 9.46], [4.3, 9.2, 2.54], [6.79, 0.57, 4.46], [2.64, 9.09, 0.85], [10.1, 4.75, 3.95], [8.45, 8.84, 4.06], [7.34, 5.51, 6.74], [6.03, 5.75, 1.36], [7.21, 2.06, 2.88], [3.6, 6.14, 9.08], [4.05, 9.78, 7.42], [2.0, 5.13, 7.2], [8.03, 8.23, 10.2], [1.06, 8.79, 10.18], [5.11, 7.38, 7.61], [0.42, 7.32, 6.53], [4.97, 1.04, 10.84], [5.67, 7.24, 10.23], [3.34, 4.07, 5.39], [10.26, 9.25, 5.63], [8.19, 10.7, 2.49], [3.38, 8.36, 9.48], [5.5, 0.7, 8.37], [7.3, 7.55, 8.1], [6.94, 2.13, 9.38], [6.35, 7.35, 5.58], [0.52, 3.68, 2.15], [6.26, 9.3, 3.89], [2.64, 10.86, 5.84], [1.44, 9.48, 7.67], [0.73, 3.27, 7.75], [4.52, 0.03, 3.99], [8.65, 3.81, 1.98], [2.66, 7.56, 3.04], [4.75, 2.11, 2.51], [1.12, 10.92, 0.69], [7.02, 10.92, 10.83]], "Cr": [[0.56, 8.34, 1.8], [1.53, 8.78, 5.06], [0.94, 0.92, 7.3], [9.83, 10.95, 7.04], [8.14, 6.0, 0.39], [5.17, 7.02, 3.34], [10.59, 2.01, 0.69], [10.16, 5.8, 1.64], [5.85, 9.34, 9.11], [3.84, 6.56, 5.35], [8.81, 7.36, 6.05], [2.95, 1.77, 4.03], [10.54, 7.27, 4.05], [3.41, 0.39, 1.64], [5.22, 2.64, 4.74], [9.79, 1.91, 3.26], [1.62, 5.98, 5.01], [5.67, 4.96, 5.24], [10.55, 10.07, 3.17], [2.76, 7.56, 7.11]], "Zr": [[3.0, 0.02, 9.57], [7.92, 6.2, 3.53], [0.99, 3.2, 4.81], [10.81, 4.52, 10.08], [6.74, 8.53, 1.4], [7.98, 3.3, 5.08], [9.92, 8.5, 8.36], [9.59, 10.05, 0.26], [3.33, 2.34, 7.17], [9.55, 1.77, 9.03], [7.07, 9.71, 6.5], [2.64, 2.76, 0.61], [3.63, 4.65, 2.91], [1.95, 6.3, 0.39], [10.23, 5.1, 6.68], [6.09, 3.2, 0.69], [6.36, 5.01, 9.16]]}}, "density": {"method": "The volume that VASP's r²SCAN gave after the learned potential's quench.", "known_error": "Against 31 measured amorphous metals it was 3% high on average, and its root-mean-square error in a change was 9%.", "g_per_cm3": 7.96}}